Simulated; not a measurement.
{"formula": "Mo5MnRh6", "space_group": "Cmmm", "property": "relaxed structure and formation energy", "method": {"name": "r²SCAN", "program": "dft", "known_error": "On magnetic metals in our tests, it missed measured formation enthalpies by 0.08 eV per atom and volumes by 2% on average. Its competing phases and elements may have used any of our builds. Put on one zero, their energies agreed within 0.13 meV per atom in nine of ten, but about one magnetic run in fifty ended in another state."}, "notes": ["A learned potential took the relaxation's first steps, and DFT finished it. No distortion of lower symmetry was looked for, except any that an order of spins or orbitals brings, so the crystal may be unstable against one.", "The hull is built from a list of measured and predicted phases of these elements, in the same method. Most of those were relaxed by a learned potential and then loosely by DFT, which in a few left the potential's cell as it was.", "In our tests the cohesive energies of 22 transition metals missed by 0.4 eV per atom on average, and a compound carries its elements' errors in proportion.", "The states at the Fermi level are averaged over about 0.1 eV.", "A label such as Mo1 counts that element's sites, in the structure's order.", "The formation energy is relative to bcc Mo, antiferromagnetic δ-Mn (lower in r²SCAN than its usual form) and fcc Rh.", "Our list of phases has no other structure of this formula, so none was compared.", "r²SCAN can give a metal moments that are too large, or that the real one lacks, and can choose the wrong order."], "structure": {"cell": {"a": 3.875, "b": 11.578, "c": 7.697}, "sites": [["Mo", "2a", 0, 0, 0], ["Mo", "4i", 0, 0.3319, 0], ["Mo", "4j", 0, 0.33, 0.5], ["Mn", "2d", 0, 0, 0.5], ["Rh", "4l", 0, 0.5, 0.2521], ["Rh", "8n", 0, 0.167, 0.2492]], "relaxed_in": "r²SCAN", "before_relaxation": {"source": "a calculated one from the Alexandria database", "space_group": "Cmmm", "cell": {"a": 3.886, "b": 11.644, "c": 7.764}, "sites": [["Mo", "2a", 0, 0, 0], ["Mo", "4i", 0, 0.3322, 0], ["Mo", "4j", 0, 0.3338, 0.5], ["Mn", "2d", 0, 0, 0.5], ["Rh", "4l", 0, 0.5, 0.2535], ["Rh", "8n", 0, 0.1665, 0.2521]]}}, "values": {"formation_energy_eV_per_atom": -0.189, "energy_above_hull_meV_per_atom": 41, "cohesive_energy_eV_per_atom": 5.52, "band_gap_eV": 0.0, "states_at_fermi_level_per_eV_per_atom": 0.55, "unenhanced_sommerfeld_coefficient_mJ_per_K2_per_mol_of_atoms": 1.3, "density_g_per_cm3": 11.08, "volume_Å3_per_atom": 14.39, "magnetic_order": "antiferromagnetic", "kind_of_order_is_decided_in_this_method": true, "net_moment_μB_per_formula_unit": 0.0, "dimensions_of_bonding": 3, "is_polar": false, "nearest_neighbours_Å": {"Mo–Mo": 2.68, "Mo–Rh": 2.7, "Mn–Rh": 2.72}, "neighbours": {"Mo1": "8 Rh (4 at 2.72 and 4 at 2.74 Å) and 4 Mo at 2.75 Å [cuboctahedron]", "Mo2": "8 Rh (2 at 2.71, 4 at 2.73 and 2 at 2.75 Å) and 4 Mo (2 at 2.71 and 2 at 2.75 Å) [cuboctahedron]", "Mo3": "2 Mo at 2.68 Å, 8 Rh (2 at 2.70 and 6 at 2.74 Å) and 2 Mn at 2.76 Å [cuboctahedron]", "Mn": "8 Rh (4 at 2.72 and 4 at 2.73 Å) and 4 Mo at 2.76 Å [cuboctahedron]", "Rh1": "2 Mn at 2.72 Å, 4 Rh at 2.74 Å and 6 Mo (4 at 2.74 and 2 at 2.75 Å) [cuboctahedron]", "Rh2": "7 Mo at 2.70 to 2.74 Å, 4 Rh (2 at 2.73 and 2 at 2.74 Å) and 1 Mn at 2.73 Å [cuboctahedron]"}, "shortest_distances_of_other_pairs_Å": {"Mn–Mn": 3.88}, "lowest_mixture_of_other_formulas": [{"formula": "MoRh2", "space_group": "Pnma", "share_of_atoms": 0.625, "formation_energy_eV_per_atom": -0.256, "structure_is_from": "Alexandria"}, {"formula": "Mo", "share_of_atoms": 0.208}, {"formula": "MnRh", "space_group": "Pm-3m", "share_of_atoms": 0.167, "formation_energy_eV_per_atom": -0.42, "structure_is_from": "the Materials Project"}], "energy_above_that_mixture_meV_per_atom": 41}, "run_times": {"relaxation_and_ground_state": ["The learned potential PET-OMat, first guess at the structure, which DFT may not use (12 atoms): 7 s on 4 vCPUs (Intel Xeon).", "r²SCAN single point, 2 runs (12 atoms, spin-polarised): 14 s (48 k-points) and 24 s (240 k-points, light settings) on 4 vCPUs (AMD EPYC).", "r²SCAN single point, 9 runs (spin-polarised): from 10 s (12 atoms, 320 k-points, light settings) to 63 s (24 atoms, 270 k-points) on 16 vCPUs (AMD EPYC), summing to 3.5 min.", "r²SCAN relaxation, 2 runs (spin-polarised, 5 steps): 19 s (12 atoms, 240 k-points) and 32 s (24 atoms, 120 k-points) on 16 vCPUs (AMD EPYC).", "r²SCAN single point with band energies (24 atoms, 270 k-points, bands at 120 k-points, spin-polarised): 85 s on 16 vCPUs (AMD EPYC).", "Together these used 95 vCPU-minutes."]}}